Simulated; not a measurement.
{"formula": "Sc6GeTe3Se2", "space_group": "C2/m", "property": "band gap", "method": {"name": "HSE06, without phonons or spin–orbit coupling, but for the values that name the coupling", "program": "dft", "known_error": "In our tests HSE06 closed several narrow gaps, of up to 0.3 eV, and an optical one of 0.75 eV. A zero can also be false where the real crystal has a lower symmetry."}, "notes": ["The calculation keeps the crystal's symmetry, so it could miss a gap that needs orbitals or charges to order, or atoms to pair."], "structure": {"cell": {"a": 6.925, "b": 11.98, "c": 7.049, "beta": 109.08}, "sites": [["Sc", "4i", 0.2498, 0, 0.7835], ["Sc", "8j", 0.2326, 0.1615, 0.2151], ["Ge", "2a", 0, 0, 0], ["Te", "2d", 0, 0.5, 0.5], ["Te", "4h", 0, 0.1693, 0.5], ["Se", "4g", 0, 0.3339, 0]], "relaxed_in": "r²SCAN", "starting_structure": "a calculated one from the Alexandria database"}, "values": {"band_gap_eV": 0.0, "band_gap_with_spin_orbit_eV": 0.0}, "ground_state": {"method": "r²SCAN", "program": "dft", "energy_above_hull_meV_per_atom": 14, "band_gap_eV": 0.0, "band_gap_with_spin_orbit_eV": 0.0, "magnetic_order": "none"}, "notes_on_the_results": {"notes": ["When HSE06 is made self-consistent with spin–orbit coupling, there is still no gap."]}, "run_times": {"this_property": ["HSE06 single point with band energies (12 atoms, 63 k-points, bands at 14 k-points): 44 s on 16 vCPUs (AMD EPYC).", "r²SCAN+SOC single point with band energies (12 atoms, 96 k-points, with a search for the band edges over many further k-points): 59 s on 16 vCPUs (AMD EPYC).", "HSE06+SOC single point with band energies (12 atoms, 63 k-points, bands at 4 k-points): 3.3 min on 32 vCPUs (AMD EPYC).", "Together these used 2.2 vCPU-hours."]}}